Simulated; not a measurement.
{"formula": "MgAu2In", "space_group": "Fm-3m", "property": "relaxed structure and formation energy", "method": {"name": "r²SCAN", "program": "dft", "known_error": "On alloys and other crystals with few anions or none in our tests, it missed measured formation enthalpies by 0.05 eV per atom and volumes by 1.5% on average. Its competing phases and elements may have used any of our builds. Put on one zero, their energies agreed within 0.13 meV per atom in nine of ten, but about one magnetic run in fifty ended in another state."}, "notes": ["A learned potential took the relaxation's first steps, and DFT finished it. No distortion of lower symmetry was looked for, except any that an order of spins or orbitals brings, so the crystal may be unstable against one.", "The values with spin–orbit coupling rest on a further run, with no atom moved. All the others leave it out.", "The hull is built from a list of measured and predicted phases of these elements, in the same method. Most of those were relaxed by a learned potential and then loosely by DFT, which in a few left the potential's cell as it was.", "In our tests the cohesive energies of 22 transition metals missed by 0.4 eV per atom on average, and a compound carries its elements' errors in proportion.", "The states at the Fermi level are averaged over about 0.1 eV.", "The formation energy is relative to hcp Mg, fcc Au and tetragonal In."], "structure": {"cell": {"a": 6.683}, "sites": [["Mg", "4a", 0, 0, 0], ["Au", "8c", 0.25, 0.25, 0.25], ["In", "4b", 0.5, 0.5, 0.5]], "relaxed_in": "r²SCAN", "before_relaxation": {"source": "a calculated one from the Alexandria database", "space_group": "Fm-3m", "cell": {"a": 6.754}, "sites": [["Mg", "4a", 0, 0, 0], ["Au", "8c", 0.25, 0.25, 0.25], ["In", "4b", 0.5, 0.5, 0.5]]}}, "values": {"formation_energy_eV_per_atom": -0.41, "energy_above_hull_meV_per_atom": 40, "cohesive_energy_eV_per_atom": 3.15, "band_gap_eV": 0.0, "states_at_fermi_level_per_eV_per_atom": 0.25, "unenhanced_sommerfeld_coefficient_mJ_per_K2_per_mol_of_atoms": 0.6, "density_g_per_cm3": 11.86, "volume_Å3_per_atom": 18.65, "magnetic_order": "none", "formation_energy_with_spin_orbit_eV_per_atom": -0.412, "band_gap_with_spin_orbit_eV": 0.0, "states_at_fermi_level_with_spin_orbit_per_eV_per_atom": 0.26, "dimensions_of_bonding": 3, "is_polar": false, "nearest_neighbours_Å": {"Au–In": 2.89, "Mg–Au": 2.89}, "neighbours": {"Mg": "8 Au at 2.89 Å and 6 In at 3.34 Å", "Au": "4 In at 2.89 Å, 4 Mg at 2.89 Å and 6 Au at 3.34 Å", "In": "8 Au at 2.89 Å and 6 Mg at 3.34 Å"}, "lowest_mixture_of_other_formulas": [{"formula": "Mg2Au3", "space_group": "I4/mmm", "share_of_atoms": 0.625, "formation_energy_eV_per_atom": -0.533, "structure_is_from": "Alexandria"}, {"formula": "AuIn2", "space_group": "Fm-3m", "share_of_atoms": 0.375, "formation_energy_eV_per_atom": -0.312, "structure_is_from": "the Materials Project"}], "energy_above_that_mixture_meV_per_atom": 40}, "notes_on_the_results": {"notes": ["Another structure of this formula, one built by analogy with a form of MgAu₂Ga, in space group P6_3/mmc, lies 10 meV per atom below the crystal. That structure has a formation energy of −0.420 eV per atom and 19.9 Å³ per atom, and is listed with 8 atoms in its primitive cell. On its own mesh of k-points, that structure's gap is zero in r²SCAN.", "The relaxed crystal is itself among the listed phases, one built by analogy with a form of MgAg₂In.", "No lower state came from starting with parallel spins."]}, "run_times": {"relaxation_and_ground_state": ["The learned potential PET-MAD, first guess at the structure, which DFT may not use (4 atoms): 13 s on 4 vCPUs (AMD EPYC).", "r²SCAN single point, 4 runs (4 atoms): from 5 s (432 k-points, light settings) to 9 s (5×5×5 k-mesh, spin-polarised) on 4 vCPUs (Intel Xeon), summing to 28 s.", "r²SCAN relaxation, 2 runs (4 atoms): 10 s (8×8×8 k-mesh, 6 steps) and 12 s (14×14×14 k-mesh, 2 steps) on 4 vCPUs (Intel Xeon).", "r²SCAN single point with band energies (4 atoms, 9×9×9 k-mesh, bands at 108 k-points): 9 s on 4 vCPUs (Intel Xeon).", "r²SCAN single point with density of states (4 atoms, 12×12×12 k-mesh): 13 s on 4 vCPUs (Intel Xeon).", "r²SCAN+SOC single point with density of states (4 atoms, 12×12×12 k-mesh): 17 s on 16 vCPUs (Intel Xeon).", "Together these used 10 vCPU-minutes."]}}